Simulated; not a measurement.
{"formula": "FeGa", "space_group": "R-3m", "property": "relaxed structure and formation energy", "method": {"name": "r²SCAN", "program": "dft", "known_error": "On magnetic metals in our tests, it missed measured formation enthalpies by 0.08 eV per atom and volumes by 2% on average. Its competing phases and elements may have used one too. Put on one zero, their energies agreed within 0.13 meV per atom in nine of ten, but about one magnetic run in fifty ended in another state."}, "notes": ["A learned potential took the relaxation's first steps, and DFT finished it. No distortion of lower symmetry was looked for, except any that an order of spins or orbitals brings, so the crystal may be unstable against one.", "The hull is built from a list of measured and predicted phases of these elements, in the same method. Most of those were relaxed by a learned potential and then loosely by DFT, which in a few left the potential's cell as it was.", "In our tests the cohesive energies of 22 transition metals missed by 0.4 eV per atom on average, and a compound carries its elements' errors in proportion.", "The states at the Fermi level are averaged over about 0.1 eV.", "A label such as Fe1 counts that element's sites, in the structure's order.", "The formation energy is relative to ferromagnetic bcc Fe and α-Ga.", "r²SCAN puts the magnetic metals Cr, Fe and Co too low in energy beside many of their compounds, so one that has been made can seem unstable, most of all where that element is among its competing phases. In our tests, the formation energies of CoSb, Co₂P, Zr₂Co, HfCo₂, FeGe, FeSi and Cr₃Si lay about 0.1 to 0.2 eV per atom above measured ones, but those of Pt's alloys with Cr or Fe (CrPt₃, FePt, FePt₃ and Fe₃Pt) lay about as far below.", "r²SCAN can give a metal moments that are too large, or that the real one lacks, and can choose the wrong order."], "structure": {"cell": {"a": 12.464, "c": 7.7}, "sites": [["Fe", "3a", 0, 0, 0], ["Fe", "18h", 0.0731, 0.9269, 0.251], ["Fe", "18h", 0.1153, 0.8847, 0.5819], ["Ga", "3b", 0, 0, 0.5], ["Ga", "18f", 0.3873, 0, 0], ["Ga", "18h", 0.1163, 0.8837, 0.9256]], "relaxed_in": "r²SCAN", "before_relaxation": {"source": "a measured one from the Crystallography Open Database", "space_group": "R-3m", "cell": {"a": 12.437, "c": 7.764}, "sites": [["Fe", "3a", 0, 0, 0], ["Fe", "18h", 0.0706, 0.9294, 0.2493], ["Fe", "18h", 0.1155, 0.8845, 0.5746], ["Ga", "3b", 0, 0, 0.5], ["Ga", "18f", 0.3862, 0, 0], ["Ga", "18h", 0.1183, 0.8817, 0.9273]]}}, "values": {"formation_energy_eV_per_atom": -0.104, "energy_above_hull_meV_per_atom": 11, "cohesive_energy_eV_per_atom": 3.86, "band_gap_eV": 0.0, "states_at_fermi_level_per_eV_per_atom": 0.48, "unenhanced_sommerfeld_coefficient_mJ_per_K2_per_mol_of_atoms": 1.14, "density_g_per_cm3": 7.85, "volume_Å3_per_atom": 13.28, "magnetic_order": "ferromagnetic", "kind_of_order_is_decided_in_this_method": true, "net_moment_μB_per_formula_unit": 2.35, "dimensions_of_bonding": 3, "is_polar": false, "nearest_neighbours_Å": {"Fe–Ga": 2.48, "Fe–Fe": 2.49}, "neighbours": {"Fe1": "6 Fe at 2.49 Å and 6 Ga at 2.57 Å [icosahedron]", "Fe2": "6 Ga at 2.48 to 2.67 Å and 6 Fe at 2.49 to 2.73 Å [distorted icosahedron]", "Fe3": "7 Ga at 2.52 to 2.65 Å and 5 Fe (2 at 2.53, 1 at 2.71 and 2 at 2.79 Å) [distorted icosahedron]", "Ga1": "12 Fe (6 at 2.48 and 6 at 2.57 Å) [icosahedron]", "Ga2": "6 Fe (2 at 2.54, 2 at 2.56 and 2 at 2.62 Å) and 7 Ga at 2.81 to 3.17 Å", "Ga3": "6 Fe at 2.52 to 2.67 Å and 7 Ga at 2.60 to 3.17 Å"}, "lowest_mixture_of_other_formulas": [{"formula": "Fe3Ga", "space_group": "Pm-3m", "share_of_atoms": 0.5, "formation_energy_eV_per_atom": -0.126, "structure_is_from": "the Materials Project"}, {"formula": "FeGa3", "space_group": "P4_2/mnm", "share_of_atoms": 0.5, "formation_energy_eV_per_atom": -0.103, "structure_is_from": "the Materials Project"}], "energy_above_that_mixture_meV_per_atom": 11}, "measured": ["Measured at an unlisted temperature: a = 12.437 Å and c = 7.764 Å (Gourdon et al., Inorganic Chemistry, 2004; COD 4311009). The relaxed volume is 0.4% smaller. In the measured cell, the relaxed fractional coordinates put every atom within 0.06 Å of its measured place.", "Measured: volume 13.33 Å³/atom (diffraction)."], "notes_on_the_results": {"notes": ["Learned potentials relaxed some other structures of this formula and put them higher, and DFT didn't calculate them. The nearest are in space groups P4/mmm, P-6m2 and Pm-3m, and are estimated to lie about 70, 75 and 195 meV per atom higher.", "The relaxed crystal is itself among the listed phases, and the Materials Project or the COD lists a sample in its space group."]}, "run_times": {"relaxation_and_ground_state": ["r²SCAN single point, 14 runs: from 12 s (26 atoms, 5×5×5 k-mesh, light settings) to 3.7 min (52 atoms, 80 k-points, spin-polarised, light settings) on 4 vCPUs, summing to 19 min.", "r²SCAN single point, 2 runs (52 atoms, 80 k-points, spin-polarised, light settings): 34 s to 1.7 min each on 16 vCPUs.", "r²SCAN single point, 3 runs (spin-polarised): from 4 s (52 atoms, 80 k-points, light settings) to 5 s (52 atoms, 128 k-points) on one H100 GPU, summing to 13 s.", "r²SCAN relaxation, 5 runs (spin-polarised): from 15 s (26 atoms, 5×5×5 k-mesh, 2 steps) to 72 s (52 atoms, 63 k-points, 5 steps) on 16 vCPUs (AMD EPYC), summing to 3.9 min.", "r²SCAN single point with band energies (26 atoms, 256 k-points, bands at 103 k-points, spin-polarised): 96 s on 16 vCPUs (Intel Xeon).", "Together these used 3.3 vCPU-hours and 13 s of an H100."]}}